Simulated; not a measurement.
{"formula": "CuReO4", "space_group": "I4_1cd", "property": "point defect", "of": {"defect": "Cu vacancy"}, "method": {"name": "r²SCAN supercell at one k-point, searched from several starting structures in PBEsol, corrected for its size, and set against HSE06's band edges", "program": "VASP 6.6.1, with our DFT code for the band edges and the permittivity, and pydefect 0.10.1 for the correction"}, "notes": ["Charges from +1 to −1 were calculated, in a supercell of 96 atoms whose images lie 10.4 Å apart. There, at one mean-value k-point, away from Γ, VASP relaxed six defect structures with PBEsol, and then, with r²SCAN, the best at each charge that the defect held. A relaxation stops, often at its first step in the second functional, once it is predicted to gain under 4 meV more in the first or 8 meV in the second, and that gain is counted. One that runs out of steps may have up to 50 meV left. The size correction (after Kumagai and Oba) uses a static permittivity of 7.1 to 7.3 by axis.", "The band edges are HSE06's, by our DFT code, 2.7 eV apart. Aligned by the mean electrostatic potential, HSE06's valence-band top lies 0.80 eV below r²SCAN's, and its conduction-band bottom 0.22 eV above r²SCAN's, whose gap is 1.63 eV with the supercell's settings. These values leave out spin–orbit coupling, which narrows the ground state's gap by 0.08 eV. Unless it is said below, a deep level stays put while those edges move, so its depth changes by that edge's shift.", "The remaining notes are on the crystal's structure and ground state.", "r²SCAN binds monovalent Cu in oxides too weakly against divalent Cu and the metal, by about 0.1 eV for each Cu atom in our test against measurement. So it makes Cu₂O unstable against CuO and Cu, though the real one is stable.", "r²SCAN puts Cu's and Ag's filled d levels too high, so such a compound's gap is typically 0.8 to 1.5 eV too narrow, and can close."], "caution": "Some of these results are doubtful; see the notes after them.", "values": {"stable_charges": null, "transition_levels": null, "formation_energy_with_fermi_level_at_valence_band_top_eV": null, "formation_energy_with_fermi_level_in_mid_gap_eV": null}, "structure": {"cell": {"a": 13.77, "c": 7.533}, "sites": [["Cu", "16b", 0.1118, 0.1557, 0], ["Re", "16b", 0.1034, 0.3576, 0.6977], ["O", "16b", 0.0214, 0.3706, 0.1671], ["O", "16b", 0.0354, 0.1492, 0.5381], ["O", "16b", 0.1268, 0.2622, 0.8425], ["O", "16b", 0.1579, 0.3365, 0.4915]], "relaxed_in": "r²SCAN", "starting_structure": "a calculated one from the Materials Project"}, "ground_state": {"method": "r²SCAN", "program": "our DFT code", "energy_above_hull_meV_per_atom": 1, "magnetic_order": "none"}, "notes_on_the_results": {"notes": ["The defect's levels aren't settled, since at a charge of +1 and 0 a run didn't finish or didn't settle.", "The study goes on without counting those runs of the defect, so none of the numbers below is settled. That leaves no calculated state at a charge of +1 and 0, though one there may be stable. It may lie far lower, so any formation energy below may be far too high, and any charge beyond those that were calculated is a guess. As the Fermi level rises through the gap, the defect's charge goes from 0 to −1. (0/−1) isn't settled: at a charge of 0, a state that holds its hole may be missing. It isn't known whether the defect can turn positive.", "At a charge of −1, its 4 nearest O (at first 1.90 to 2.05 Å away) move about 0.1 Å outwards.", "Formation energy, not settled: 0.27 eV with the Fermi level in mid-gap (1.35 eV or less at the valence-band top and −1.06 eV at the conduction-band bottom), under the conditions of growth that favour the defect most, with a chemical potential, counted from the element at 0 K, of −0.19 eV for Cu, in equilibrium with solid CuO from the Materials Project, solid ReO₃ from the Materials Project and solid CuRe₂O₈ from our own calculations. Under the conditions that favour it least, it costs 0.19 eV more. Where the energy is below zero, the defect would form until it had moved the Fermi level.", "At a charge of +1 and 0 at least one starting structure didn't settle, or rearranged the whole cell, and is left out.", "These further numbers aren't settled. With a calculated band mass of 16 free-electron masses, a hydrogen-like model would bind the hole at a charge of 0 by roughly 4.3 eV, though it doesn't hold for so tight an orbit.", "Another form of this crystal is 4 meV per atom lower, so this one may be unstable to a distortion that this supercell can't hold."], "on_the_method": {"known_error": "This sort of defect wasn't checked systematically, but donors' levels deeper than 0.1 eV were 0.4 eV from measured ones on average, and anion vacancies' 0.6 eV; formation energies were 0.5 eV off for Schottky and Frenkel pairs, nearly all in halides, and a like calculation of neutral oxygen vacancies was 0.8 eV off."}}, "run_times": {"this_property": ["Our DFT code, HSE06 single point with band energies (48 atoms, 3×3×3 k-mesh, bands at 1 k-point): 8.0 min on 32 vCPUs (Intel Xeon).", "Our DFT code, r²SCAN single point with band energies (48 atoms, 45 k-points, bands at 4 k-points): 12 s on 16 vCPUs (AMD EPYC).", "Our DFT code, r²SCAN DFPT Γ-point phonons, permittivity and Born charges with their ground state (48 atoms, 24 k-points, further k-points of its own for the field's response): 2.8 min on 16 vCPUs (AMD EPYC).", "pydefect, finite-size charge corrections, 4 runs: 2 to 3 s each on 4 vCPUs (AMD EPYC), summing to 11 s.", "Its runs, timed or not, include those on the perfect crystal, and any on an element, but not those behind its hull of competing phases."]}}